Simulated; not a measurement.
{"formula": "ZrZn2Si", "space_group": "P4/mmm", "property": "electric field gradients and quadrupole couplings", "method": {"name": "r²SCAN", "program": "dft", "known_error": "In our tests on 74 crystals, 83 quadrupole couplings of various elements lay typically 10% from the measured ones, and within 25% four times in five, though small ones can be far off."}, "notes": ["The gradients are for atoms at rest. Vzz is the tensor's principal value of largest size. A coupling is the size of eQVzz/h, for the isotope's tabulated quadrupole moment Q (Stone, IAEA, INDC(NDS)-0833, 2021)."], "caution": "Some of these results are doubtful; see the notes after them.", "structure": {"cell": {"a": 3.906, "c": 4.133}, "sites": [["Zr", "1a", 0, 0, 0], ["Zn", "2e", 0, 0.5, 0.5], ["Si", "1c", 0.5, 0.5, 0]], "relaxed_in": "r²SCAN", "starting_structure": "a calculated one from the Alexandria database"}, "values": {"sites": {"Zr": {"Vzz_1e21_V_per_m2": -1.16, "asymmetry": 0.0, "isotope": "91Zr", "quadrupole_coupling_size_MHz": 4.93, "highest_NQR_line_MHz": 1.48}, "Zn": {"Vzz_1e21_V_per_m2": 4.57, "asymmetry": 0.97, "Vzz_axis": "at right angles to c", "isotope": "67Zn", "quadrupole_coupling_size_MHz": 13.5, "highest_NQR_line_MHz": 3.58}, "Si": {"Vzz_1e21_V_per_m2": 5.6, "asymmetry": 0.0}}}, "ground_state": {"method": "r²SCAN", "program": "dft", "energy_above_hull_meV_per_atom": 81, "magnetic_order": "none"}, "notes_on_the_results": {"notes": ["At Zr and Si, a coarser mesh of k-points may change the gradient by up to a quarter, or by 0.04 × 10²¹ V/m² where it is small.", "Where the asymmetry is near 1, Vzz's sign and axis say little."]}, "run_times": {"this_property": ["r²SCAN single point with electric field gradients (4 atoms, 15,200 k-points): 14 s on 16 vCPUs (AMD EPYC).", "r²SCAN single point with electric field gradients (4 atoms, 6,300 k-points): 22 s on 4 vCPUs (AMD EPYC).", "Together these used 5.2 vCPU-minutes."]}}